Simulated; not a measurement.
{"film": "amorphous In–Zn oxide (In:Zn = 1:3)", "defect": "one added H", "method": "Plane-wave PAW DFT in VASP 6.6.1, with the potentials In_d, Ga_d_GW, Zn, O and H, at 450 eV, in a periodic amorphous cell of about 72 metal atoms, made self-consistent at the one k-point (¼, ¼, ¼). Each run begins with a rough one in PBEsol, which in a charged cell gives a BRMIX warning, as it starts from neutral atoms. Every run is a single point at a structure that r²SCAN relaxed in our DFT code, in a cell that a learned potential had quenched. A defect's structure is a minimum from a search about one site. It needn't be the lowest there, nor its charge the stable one. The cell has one defect for about 100 O, and a uniform background cancels any charge. Its O are matched to the perfect film's by the least movement, which also names any vacant site, and a distance from the defect is from the nearest of that site and its H. r²SCAN and LAK are meta-GGAs, and HSE06 is a screened hybrid. A shift is a core electron's binding energy, as XPS sees it, less its element's mean in the perfect cell. An initial-state shift has no hole, and is that of the depth of r²SCAN's 1s level, for the metals too. A shift with the hole comes from the cost in total energy of taking an electron from one atom's O 1s, In 3d, Ga 2p or Zn 2p shell and out of the cell, while the valence electrons relax, without spin, and the atoms and the other core electrons are held. That cost less the 1s level's depth is set against its mean over eight O, or two atoms of that metal, drawn at random from the perfect cell, and the difference is added to the initial-state shift. A defect's cell is aligned with the perfect one on the levels of the half of the atoms that lie furthest from the defect. The atoms described are any hydroxyl's O, the nearest metal to any H on metal and, where electrons are trapped, the nearby metal or pair of metals whose spheres gain most s electrons in r²SCAN. Beside an H, those must also match the metals that hold the electrons in our DFT code. If that leaves no O or no metal, the most changed one is added, which is that within 4 Å whose 1s level the defect moves most, up or down. In, Ga and Zn count as bonded to O within 2.65, 2.35 and 2.5 Å, and to H within 2.45, 2.2 and 2.25, and H to O within 1.3.", "film's_making": "The film is modelled by 7 cubic, periodic and stoichiometric cells of 153 atoms, with no surface and no hydrogen of their own. A learned potential cooled each from a melt, at 30 K/ps from 1,900 to 700 K, at no pressure. Most compositions were cooled more slowly, but those like this one then tend to crystallise. 3 more of this film's cells were dropped for beginning to crystallise. r²SCAN relaxed the cells to zero pressure, though a cube keeps a shear stress of about 1 GPa, and aged them: it put a vacancy (neutral, and +2) or a proton at each O, or a hydride beside each metal atom, relaxed, undid that and relaxed again, and kept any form that was over 0.04 eV lower with no O–O or metal–metal bond. A wider search can still find lower ones. A sputtered or ALD film isn't made so, and its structure may differ.", "known_errors": "An initial-state shift can have the wrong sign beside a defect: in our first 450 or so defects, r²SCAN's hole added 0.4 to 1.0 eV at a hydroxyl, and took 0.3 to 1.0 eV from a metal with trapped electrons, 0.2 ± 0.1 from a hydride's metal and 0.1 ± 0.2 from an O beside a vacancy. Beside a charged defect that was alone, with no free carriers, the shifts would be roughly 0.2 eV higher for each positive charge and lower for each negative one, which can be 100% of them, and that isn't added. The few drawn atoms leave the zero of the shifts with a hole unsure by about 0.04 eV, or 8% of a shift of 0.5 eV. In five defects' cells, a cutoff of 600 eV or four k-points moved r²SCAN's shifts by at most 0.01 eV, or 2% of their mean size. Between gases, such shifts were within about 5% of those of PySCF with all electrons, though each metal had only two or three gases. No larger cell was tried, and no second code has repeated a film.", "lab_check": "Against hydroxyls' measured O 1s shifts in eight crystalline hydroxides and oxyhydroxides, r²SCAN's were 14% (0.16 eV) off on average, mostly too small, which passes our bar of 25%. LAK's and HSE06's were 12% off. In amorphous InGaZnO₄, ZnGa₂O₄ and ZnAl₂O₄, seven separations of O 1s from a metal's line, less the same in that metal's own oxide, were 92% (0.23 eV) off in r²SCAN, which misses that bar, though the sources themselves scatter by 0.1 to 0.3 eV. The shifts of metal–metal bonds in GaSe and InSe had the right sign and were 33% too small, but are too few for a test. No shift at a vacancy or a hydride was checked.", "series": "XPS shifts: added H atoms in amorphous In–Zn oxide (In:Zn = 1:3)", "cell": {"name": "cell 5, site 112", "atoms_with_no_defect": "In18 Zn54 O81", "side_Å": 12.4, "film's_density_g/cm³": 6.03}, "charge": "−1", "hydrogen_is": "a hydroxyl", "atoms_within_4_Å_of_the_defect_or_described_below,_by_their_numbers_in_this_cell,_xyz_in_Å": "H 153: 0.00 0.00 0.00; O 117: 0.27 0.98 0.06; O 78: -0.23 -1.51 0.04; Zn 61: 1.40 0.59 1.72; Zn 22: 1.08 1.20 -1.91; Zn 20: 0.67 -2.18 -1.45; In 5: -2.32 -1.45 -0.02; In 4: -1.44 2.30 -0.36; O 130: -2.54 0.46 -1.02; O 114: 1.58 -0.66 -2.31; Zn 46: 0.47 -2.42 1.55; O 94: 2.87 -0.55 0.86; O 81: 0.76 -0.96 2.83; O 113: -2.35 -0.70 2.07; Zn 41: 3.02 -0.91 -1.08; O 112: -0.02 2.83 -1.96; Zn 27: -2.15 0.00 -2.96; O 96: -0.59 1.90 3.09; O 128: -0.43 0.59 -3.63; O 137: 1.99 2.46 1.94; Zn 65: -1.04 -0.80 3.54; Zn 43: -2.38 1.27 2.71; O 121: 2.49 -2.90 -0.85; O 118: -3.17 2.07 1.13; Zn 66: 2.80 2.81 0.27; Zn 71: -2.50 -3.97 0.67", "about_this_form": ["In r²SCAN this form's highest filled level lies over the conduction edge or within 0.3 eV of it, so in a larger cell the band may take its electrons.", "The perfect film here is a lower form of the cell, to which the search for this defect led, though the drawn atoms are the first form's.", "Its H is bonded as at charge +1, and metals nearby trap the two further electrons. Except in Ga-rich films with no In, such forms nearly always lie over their site's form at +1 in HSE06, even with the Fermi level at the conduction edge."], "atoms": [{"line": "O 1s of atom 117", "is": "a hydroxyl's O", "neighbours_(and_how_many_O_each_metal_has)": "Zn at 2.04 Å (4 O), Zn at 2.14 Å (5 O), In at 2.21 Å (6 O); H at 1.015 Å", "from_the_defect_Å": 1.01, "in_the_perfect_film": "Zn at 2.02 Å (4 O), In at 2.09 Å (4 O), Zn at 2.17 Å (5 O), In at 2.22 Å (6 O)", "moved_from_there_Å": 0.29, "initial-state_shift_in_r²SCAN_eV": 0.33, "of_which_the_change_from_the_perfect_film_eV": 0.09, "shift_with_the_hole_eV": {"r²SCAN": 0.83, "LAK": 0.95, "HSE06": 0.84}}, {"line": "In 3d of atom 5", "is": "a metal with a share of the trapped electrons", "neighbours": "O at 2.09, 2.17 and 2.23 Å; nearest metal Zn at 2.62 Å", "from_the_defect_Å": 2.74, "in_the_perfect_film": "O at 2.05, 2.05, 2.06 and 2.09 Å; nearest metal In at 3.10 Å", "moved_from_there_Å": 1.24, "s_electrons_gained_in_r²SCAN": 0.17, "initial-state_shift_in_r²SCAN_eV": 0.12, "of_which_the_change_from_the_perfect_film_eV": -0.35, "shift_with_the_hole_eV": {"r²SCAN": -0.54, "LAK": -0.57, "HSE06": -0.62}}, {"line": "Zn 2p of atom 71", "is": "a metal with a share of the trapped electrons", "neighbours": "O at 1.91, 1.99 and 1.99 Å; nearest metal In at 2.62 Å", "from_the_defect_Å": 4.74, "in_the_perfect_film": "O at 1.88, 1.97, 1.99 and 2.14 Å; nearest metal Zn at 2.95 Å", "moved_from_there_Å": 0.35, "s_electrons_gained_in_r²SCAN": 0.05, "initial-state_shift_in_r²SCAN_eV": 0.63, "of_which_the_change_from_the_perfect_film_eV": 0.47, "shift_with_the_hole_eV": {"r²SCAN": 0.02, "LAK": -0.06, "HSE06": -0.02}}], "other_atoms_within_4_Å": {"columns": "the atom (and its neighbours), its distance from the defect in Å, its initial-state shift in r²SCAN, and the change in that from the perfect film, in eV", "rows": ["O 78 (InZn2, was InZn3) 1.53 -0.16 -1.08", "Zn 61 (4 O) 2.29 -0.13 -0.02", "Zn 22 (5 O) 2.50 0.02 -0.01", "Zn 20 (4 O) 2.70 -0.16 -0.30", "In 4 (6 O) 2.74 0.12 -0.04", "O 130 (In2Zn2) 2.77 0.15 -0.27", "O 114 (Zn4) 2.88 -0.18 -0.21", "Zn 46 (4 O) 2.91 0.11 -0.30", "O 94 (InZn3) 3.05 -0.33 0.00", "O 81 (Zn4) 3.08 0.07 -0.29", "O 113 (InZn3) 3.21 -0.28 -0.51", "Zn 41 (4 O) 3.34 -0.07 -0.01", "O 112 (InZn3) 3.44 -0.40 -0.14", "Zn 27 (4 O) 3.66 -0.34 -0.04", "O 96 (In2Zn) 3.68 -0.29 -0.05", "O 128 (Zn4) 3.71 -0.60 -0.12", "O 137 (InZn3) 3.71 -0.06 -0.10", "Zn 65 (4 O) 3.77 0.01 -0.07", "Zn 43 (4 O) 3.82 -0.01 -0.14", "O 121 (Zn5) 3.91 -0.35 -0.08", "O 118 (InZn3) 3.95 0.18 -0.15", "Zn 66 (3 O) 3.98 0.25 -0.02"]}, "initial-state_shifts_in_r²SCAN_of_the_cell's_80_O_other_than_a_hydroxyl's": {"mean_change_from_the_perfect_film_of_the_12_within_4_Å_eV": -0.25, "greatest_eV": {"here": 0.69, "at_the_same_sites_in_the_perfect_film": 0.92}, "number_over_+0.8_eV": {"here": 0, "at_the_same_sites_in_the_perfect_film": 1}}, "rough_addition_to_the_shifts_beside_the_defect_if_it_were_alone,_with_no_background_or_free_carriers,_as_a_point_charge_in_the_film's_calculated_static_permittivity_eV": -0.21, "mean_seconds_for_one_hole_on_16_vCPUs,_with_the_last_two_starting_from_r²SCAN's_orbitals": {"the start in PBEsol": 206, "r²SCAN": 313, "LAK": 574, "HSE06": 2286}, "run_times": ["r²SCAN ground state, with core levels and field gradients, in VASP, 2 runs (153 to 154 atoms): 449 to 509 s each on 16 vCPUs (AMD EPYC, Intel Xeon).", "single points with a core hole in r²SCAN, then LAK, then HSE06, in VASP, 3 runs (154 atoms): 2,494 to 4,495 s each on 16 vCPUs (AMD EPYC, Intel Xeon).", "LAK ground state, with core levels and field gradients, in VASP (154 atoms): 714 s on 16 vCPUs (AMD EPYC).", "HSE06 ground state, with core levels and field gradients, in VASP (154 atoms): 2,920 s on 16 vCPUs (AMD EPYC)."]}